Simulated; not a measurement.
{"formula": "Y2CdGe2", "space_group": "P4/mbm", "property": "Seebeck coefficient against doping and temperature", "of": {"carriers": "holes"}, "method": {"name": "Boltzmann equation at a constant relaxation time, on r²SCAN's bands with spin–orbit coupling", "program": "The DFT code and BoltzTraP2 26.3.1", "known_error": "In our tests on six undoped semimetals at 300 K, it had the wrong sign in four, and missed the measured coefficients by 9 to 177 μV/K. In later tests with the DFT code on ScAs and WSi₂, whose bands overlap by over 1 eV, it had the right signs, and missed their small coefficients by up to 7 μV/K. Our only test on a doped crystal whose bands overlap by over 0.1 eV in r²SCAN was Cu₃SbSe₄, which is really a semiconductor, and there it missed measured coefficients by up to 340 μV/K."}, "notes": ["Each mass is that of one parabolic band with as many holes and the same conductivity or Seebeck coefficient. Those are of the holes alone, and count the undoped crystal's own among them.", "The values without an axis are for grains of all orientations side by side.", "While one sign of carrier conducts, the coefficient depends on how the relaxation time changes with energy, and not on its length. The second set of values has scattering in proportion to the density of states, which in doped crystals missed measurements by more, nearly always falling short, and sometimes had the wrong sign. Among undoped semimetals it had the measured sign in CoSi, NbP, NbAs, TaAs and ScAs, but on r²SCAN's bands not in Fe₂VAl.", "Doping only moves the Fermi level in the static crystal's bands, which is crude at 10²¹ per cm³. Phonon drag and polarons are left out, and whether the crystal can be so doped or so heated isn't calculated."], "caution": "Some of these results are doubtful; see the notes after them.", "values": {"net_doping_per_cm3": [1e+18, 1e+19, 1e+20, 1e+21], "seebeck_coefficient_microvolt_per_K": {"300 K": [-1, -1, -1, 0], "600 K": [1, 1, 1, 3], "900 K": [6, 6, 6, 8]}, "seebeck_coefficient_with_scattering_by_density_of_states_microvolt_per_K": {"300 K": [-2, -2, -1, 1], "600 K": [0, 0, 0, 4], "900 K": [3, 3, 4, 7]}, "seebeck_coefficient_by_axis_microvolt_per_K": {"a": {"300 K": [7, 7, 7, 8], "600 K": [16, 16, 16, 18], "900 K": [26, 26, 27, 29]}, "c": {"300 K": [-12, -12, -12, -13], "600 K": [-18, -18, -19, -22], "900 K": [-22, -22, -22, -26]}}, "conductivity_over_relaxation_time_1e18_per_ohm_m_s": {"300 K": [170, 170, 170, 170], "600 K": [170, 170, 170, 170], "900 K": [170, 170, 170, 170]}, "conductivity_over_relaxation_time_by_axis_1e18_per_ohm_m_s": {"a": {"300 K": [140, 140, 150, 160], "600 K": [150, 150, 150, 160], "900 K": [150, 150, 150, 160]}, "c": {"300 K": [220, 220, 220, 200], "600 K": [220, 220, 220, 200], "900 K": [220, 220, 220, 200]}}, "undoped_seebeck_coefficient_microvolt_per_K": {"300 K": -1, "600 K": 1, "900 K": 6}, "undoped_seebeck_coefficient_with_scattering_by_density_of_states_microvolt_per_K": {"300 K": -2, "600 K": 0, "900 K": 3}, "undoped_seebeck_coefficient_by_axis_microvolt_per_K": {"a": {"300 K": 7, "600 K": 16, "900 K": 26}, "c": {"300 K": -12, "600 K": -18, "900 K": -22}}, "undoped_conductivity_over_relaxation_time_1e18_per_ohm_m_s": {"300 K": 170, "600 K": 170, "900 K": 170}, "undoped_conductivity_over_relaxation_time_by_axis_1e18_per_ohm_m_s": {"a": {"300 K": 140, "600 K": 140, "900 K": 150}, "c": {"300 K": 220, "600 K": 220, "900 K": 220}}, "undoped_carriers_of_each_sign_per_cm3": {"300 K": 1.2e+21, "600 K": 1.2e+21, "900 K": 1.3e+21}, "fermi_level_below_the_valence_band_top_eV": {"300 K": [0.93, 0.93, 0.94, 1.01], "600 K": [0.93, 0.93, 0.94, 1.01], "900 K": [0.93, 0.93, 0.94, 1.01]}, "conductivity_mass_in_electron_masses": {"300 K": [0.33, 0.33, 0.33, 0.39], "600 K": [0.34, 0.34, 0.34, 0.4], "900 K": [0.36, 0.36, 0.36, 0.41]}, "seebeck_mass_in_electron_masses": {"300 K": [0.54, 0.54, 0.55, 0.68], "600 K": [0.63, 0.63, 0.63, 0.75], "900 K": [0.7, 0.7, 0.71, 0.8]}, "highest_power_factor_over_relaxation_time_1e10_W_per_m_K2_s": {"600 K": 0.11, "900 K": 1.2}, "doping_at_that_power_factor_per_cm3": {"600 K": 1e+21, "900 K": 1e+21}, "seebeck_coefficient_at_that_power_factor_microvolt_per_K": {"600 K": 3, "900 K": 8}, "overlap_of_these_bands_eV": 1.26}, "structure": {"cell": {"a": 7.296, "c": 4.198}, "sites": [["Y", "4g", 0.1789, 0.6789, 0], ["Cd", "2b", 0, 0, 0.5], ["Ge", "4h", 0.379, 0.879, 0.5]], "relaxed_in": "r²SCAN", "starting_structure": "a calculated one from the Materials Project"}, "ground_state": {"method": "r²SCAN", "program": "dft", "energy_above_hull_meV_per_atom": 0, "magnetic_order": "none"}, "notes_on_the_results": {"notes": ["The undoped crystal's own electrons and holes change the coefficient by 10 μV/K or more up to 10²¹ per cm³ at 300 K, up to 10²¹ at 600 K and up to 10²¹ at 900 K, and the second set's often at heavier doping and lower temperature too. Those values, of which some even have their sign reversed, hang on the overlap, and on giving electrons and holes the same relaxation time. r²SCAN can close a real gap. HSE06 gives these bands no gap.", "The bands have an overlap of 1.26 eV, against an overlap of 1.24 eV without spin–orbit coupling. A narrow gap or an overlap can change much with the method, and these results with it.", "Within 0.3 eV of their top, the valence bands have maxima at Z (one valley). Valleys with a barrier of under 15 meV between them count as one.", "BoltzTraP2 interpolated the bands from 712 k-points that symmetry leaves distinct, and misses further points in and around the overlap by about 5 meV.", "If the real crystal has a gap, even HSE06 may leave it too narrow or closed, since the structure was relaxed without one, which can move the bonds that set it.", "The undoped values hang on the overlap, and the coefficient above all on the assumption that electrons and holes have the same relaxation time.", "The highest power factor is sought among the dopings of 10¹⁷ to 10²¹ per cm³ that give the coefficient the carriers' own sign, and leave the Fermi level within 0.5 eV of the overlap. At 600 and 900 K it is still rising at one of those limits. At 300 K there is no such doping. At 600 and 900 K its coefficient is under 100 μV/K in size, so the carriers' own conduction of heat would leave a poor thermoelectric."]}, "run_times": {"this_property": ["r²SCAN+SOC single point with band energies, 4 runs (10 atoms, 224 k-points): from 23 s (bands at 30 k-points) to 2.4 min (bands at 253 k-points) on 16 vCPUs (Intel Xeon), summing to 5.5 min.", "BoltzTraP2, band interpolation and Boltzmann transport (10 atoms, 14 bands, 712 irreducible k-points): 27 s on 4 vCPUs (AMD EPYC).", "BoltzTraP2, band interpolation and search for valleys (10 atoms, 14 bands, 712 irreducible k-points): 19 s on 4 vCPUs (AMD EPYC).", "Together these used 92 vCPU-minutes."]}}